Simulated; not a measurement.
{"formula": "MgNb2V2O8", "space_group": "C2", "property": "Bader charges", "method": {"name": "r²SCAN+U (U = 1 eV on V), with Bader's analysis of the density", "program": "our DFT code", "known_error": "In our tests on over 100 crystals, our DFT code's and VASP's mean charges of an element differed by 0.01 e in the median, and by about 0.3 e at most, in perchlorates, where our DFT code's match a calculation with all the electrons."}, "notes": ["A Bader charge is not an oxidation state: in a salt it's usually smaller, and in an alloy it also counts how the atoms share the space.", "Our own script averages the atoms' charges, and gives any maximum of the density on a bond between two like atoms of a non-metal or metalloid to those atoms.", "The remaining notes are on the crystal's structure and ground state.", "In our tests on oxides, the gap in r²SCAN with a U missed measured ones by 0.5 eV on average, and was about as often too wide as too narrow.", "r²SCAN+U can choose the wrong magnetic order, or give one to a crystal that really has none."], "structure": {"cell": {"a": 6.096, "b": 13.91, "c": 4.903, "beta": 126.67}, "sites": [["Mg", "2a", 0, 0, 0], ["Nb", "2a", 0, 0.6714, 0], ["Nb", "2b", 0, 0.8417, 0.5], ["V", "2a", 0, 0.2009, 0], ["V", "2b", 0, 0.3255, 0.5], ["O", "4c", 0.2005, 0.9256, 0.4281], ["O", "4c", 0.231, 0.7211, 0.4686], ["O", "4c", 0.2479, 0.5938, 0.9977], ["O", "4c", 0.2391, 0.8, 0.976]], "relaxed_in": "r²SCAN+U (U = 1 eV on V)", "starting_structure": "a calculated one from the Materials Project"}, "values": {"mean_charges_e": {"Mg": 1.76, "Nb": 2.77, "V": 1.57, "O": -1.31}, "mean_basin_volumes_Å3": {"Mg": 5.4, "Nb": 9.8, "V": 9.7, "O": 15.3}}, "ground_state": {"method": "r²SCAN+U", "program": "our DFT code", "energy_above_hull_meV_per_atom": 72, "magnetic_order": "antiferromagnetic"}, "run_times": {"this_property": ["Our DFT code, r²SCAN+U single point with Bader charges (26 atoms, 120 k-points, spin-polarised): 1.8 min on 16 vCPUs (AMD EPYC)."]}}